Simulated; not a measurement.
{"guest": "In", "face": "PtSi(011)", "about": "In in place of Si, from the face inwards. That bears on whether it gathers at the face of a growing film of PtSi, or is buried in it. The face was cut from the crystal with a = 5.66, b = 3.63, c = 5.97 Å, with Si outermost.", "method": "Plane-wave PAW DFT in VASP 6.6.1, with its usual datasets at 450 eV. rev-vdW-DF2 made the structures, from the proposals of the learned potential PET-MAD. RPBE, BEEF-vdW and r²SCAN+rVV10 are single points on those, with all lengths scaled to each one's own lattice. The face is an ideal one, in a small cell with no other defect, and energies are electronic unless they say otherwise. The slab is Pt32Si32, 11.3 Å thick with its lowest 20 atoms held, in a cell of 0.79 nm² by 24.9 Å. Its k-mesh is 3×3 for structures and 4×4 shifted for energies, which are extrapolated from a Gaussian smearing of 0.2 eV, and have a dipole correction. The slab's runs have no spin, and each state was tested for a magnet from one start in rev-vdW-DF2. As the clean slab relaxed, an atom moved by 0.34 Å from the ideal cut. Against rev-vdW-DF2's, lengths are +0.7% in RPBE, +0.5% in BEEF-vdW, -0.5% in r²SCAN+rVV10. The guest is counted from InH3 less 3/2 H2, in the gas, and the atom that it replaces from solid Si, which needn't be in equilibrium with this compound.", "search": "One Si atom was replaced in each of 4 of its planes. At each site, PET-MAD relaxed 32 starts up to 1.5 Å off the site, and DFT the lowest one or two that stayed within 2.4 Å of it and left the other atoms on theirs. Any structure in which whole planes of the film had slid was set aside, even if lower, since these values are for the unfaulted film. The guest may be lower between the atoms, on top of the face, or where a neighbour has filled the site, none of which is sought here, and nor is any barrier.", "known_errors": ["Our check against measurements, mostly quoted ones, had only lone atoms in pure metals, with no halogen and only two on a lattice site. It added the interstitials' zero-point energies. For the deepest H's energy against the enthalpy of solution in the bulk, in 14 cases (H), rev-vdW-DF2 was off by a mean 0.11 eV (24% of their mean size), and by 21% in the changes between them, which met our mark. The first figure is 42% in RPBE, 52% in BEEF-vdW and 23% in r²SCAN+rVV10. For the face's state against the deepest, beside the enthalpy of segregation, in 15 cases (C, S, Si and H), rev-vdW-DF2 was off by a mean 0.29 eV (23% of their mean size), and by 56% in the changes between them, which missed our mark. The first figure is 25% in RPBE, 25% in BEEF-vdW and 30% in r²SCAN+rVV10. Those on a lattice site were off by 0.70 eV (50%) and 0.75 eV (79%), against measurements that we had marked beforehand as weak.", "In random samples, the differences between a case's states and tops moved by a mean 0.01 eV (1% of their mean size) and at most 0.10 eV, in 174 cases, with two more k-points each way in rev-vdW-DF2. Lone atoms' formation energies then moved by a mean 0.01 eV (1% of their mean size) and at most 0.14 eV, in 171 cases. The Bader charges' grid wasn't tested.", "Our DFT code, a second code with its own datasets, differed on the energies between states and tops by a mean 0.02 eV (1% of their mean size) and at most 0.14 eV, in 122 cases, and in r²SCAN+rVV10 by a mean 0.02 eV (1% of their mean size) and at most 0.15 eV, in 122 cases. It didn't repeat the formation energies.", "On lattice sites, a larger slab moved those differences in rev-vdW-DF2 by a mean 0.11 eV (13% of their mean size) and at most 0.53 eV, in 18 cases, and the formation energies by a mean 0.09 eV (5% of their mean size) and at most 0.59 eV, in 20 cases.", "Between the atoms, a larger slab moved those differences in rev-vdW-DF2 by a mean 0.08 eV (4% of their mean size) and at most 0.37 eV, in 9 cases, and the formation energies by a mean 0.05 eV (4% of their mean size) and at most 0.20 eV, in 9 cases.", "With three times the starts, on the same potential, 1 of 119 states and 1 of 15 tops were new or over 0.05 eV lower."], "sites": [{"site_under_the_outermost_atoms_Å": 0.0, "the_guest_lies": "in the site", "formation_energy_eV": {"rev-vdW-DF2": -2.43, "RPBE": -2.03, "BEEF-vdW": -2.49, "r²SCAN+rVV10": -2.43, "range": "0.46 eV, 20% of their mean size", "signs": "agree"}, "energy_over_that_at_5.1_Å_eV": {"rev-vdW-DF2": -0.98, "RPBE": -1.04, "BEEF-vdW": -1.15, "r²SCAN+rVV10": -0.92, "range": "0.23 eV, 22% of their mean size", "signs": "agree"}, "in_rev-vdW-DF2": {"move_off_the_site_Å": 0.65, "height_over_the_clean_face's_outermost_atoms_Å": 0.65, "nearest_neighbours_Å": {"Pt": [2.85, 2.87, 2.94, 3.0], "Si": [3.16]}, "bader_charge_e": 0.52, "largest_move_of_a_film_atom_Å": 0.09, "it_and_its_neighbours_Å": "In 0.00 0.00 0.65; Pt 0.01 -2.32 -0.99; Pt -0.96 2.14 -1.00; Pt -2.21 -0.44 -1.22; Pt 2.29 -0.56 -1.21; Si 1.27 1.54 -1.79"}}, {"site_under_the_outermost_atoms_Å": 1.9, "the_guest_lies": "in the site", "formation_energy_eV": {"rev-vdW-DF2": -1.22, "RPBE": -0.77, "BEEF-vdW": -1.12, "r²SCAN+rVV10": -1.26, "range": "0.49 eV, 45% of their mean size", "signs": "agree"}, "energy_over_that_at_5.1_Å_eV": {"rev-vdW-DF2": 0.23, "RPBE": 0.22, "BEEF-vdW": 0.22, "r²SCAN+rVV10": 0.25, "range": "0.03 eV, 13% of their mean size", "signs": "agree"}, "in_rev-vdW-DF2": {"move_off_the_site_Å": 0.13, "height_over_the_clean_face's_outermost_atoms_Å": -1.97, "nearest_neighbours_Å": {"Pt": [2.63, 2.64, 2.65, 2.68, 2.7, 2.77], "Si": [2.88, 2.98]}, "bader_charge_e": 0.72, "largest_move_of_a_film_atom_Å": 0.25, "it_and_its_neighbours_Å": "In 0.00 0.00 -1.97; Pt 0.93 -2.27 -1.02; Pt 0.04 2.46 -1.02; Pt 2.34 0.55 -0.83; Pt -2.41 0.48 -0.90; Pt -0.50 -1.08 -4.39; Pt 0.92 1.63 -4.02; Si -1.35 -1.61 0.00; Si -2.72 -0.59 -3.03"}}, {"site_under_the_outermost_atoms_Å": 3.1, "the_guest_lies": "in the site", "formation_energy_eV": {"rev-vdW-DF2": -1.46, "RPBE": -1.03, "BEEF-vdW": -1.39, "r²SCAN+rVV10": -1.55, "range": "0.52 eV, 38% of their mean size", "signs": "agree"}, "energy_over_that_at_5.1_Å_eV": {"rev-vdW-DF2": -0.01, "RPBE": -0.05, "BEEF-vdW": -0.05, "r²SCAN+rVV10": -0.04, "range": "0.04 eV, of values near zero", "signs": "too near zero to tell"}, "in_rev-vdW-DF2": {"move_off_the_site_Å": 0.17, "height_over_the_clean_face's_outermost_atoms_Å": -2.9, "nearest_neighbours_Å": {"Pt": [2.6, 2.65, 2.68, 2.69, 2.72, 2.73], "Si": [2.98, 3.01]}, "bader_charge_e": 0.83, "largest_move_of_a_film_atom_Å": 0.37, "it_and_its_neighbours_Å": "In 0.00 0.00 -2.90; Pt -1.01 -0.74 -0.62; Pt 2.37 0.43 -4.01; Pt -2.38 0.44 -4.06; Pt 0.01 2.36 -4.18; Pt 1.32 1.11 -0.80; Pt 0.90 -2.24 -4.18; Si -0.01 -2.77 -1.81; Si -1.33 -1.64 -5.03"}}, {"site_under_the_outermost_atoms_Å": 5.1, "the_guest_lies": "in the site", "formation_energy_eV": {"rev-vdW-DF2": -1.45, "RPBE": -0.99, "BEEF-vdW": -1.34, "r²SCAN+rVV10": -1.51, "range": "0.52 eV, 39% of their mean size", "signs": "agree"}, "in_rev-vdW-DF2": {"move_off_the_site_Å": 0.08, "height_over_the_clean_face's_outermost_atoms_Å": -5.09, "nearest_neighbours_Å": {"Pt": [2.62, 2.63, 2.65, 2.69, 2.7, 2.73], "Si": [2.97, 2.97]}, "bader_charge_e": 0.76, "largest_move_of_a_film_atom_Å": 0.23, "it_and_its_neighbours_Å": "In 0.00 0.00 -5.09; Pt 0.82 0.77 -7.46; Pt 2.33 -0.53 -3.99; Pt -2.39 -0.45 -4.03; Pt -0.97 2.19 -3.88; Pt -0.03 -2.40 -3.87; Pt -1.51 -1.17 -7.04; Si 1.31 1.67 -3.01; Si -0.12 2.78 -6.12"}}], "run_times": ["rev-vdW-DF2 single points on a crystal at several volumes in VASP, 2 runs (2 to 8 atoms): 395 to 790 s each on 16 vCPUs (AMD EPYC).", "RPBE single points on a crystal at several volumes in VASP, 2 runs (2 to 8 atoms): 23 to 208 s each on 16 vCPUs (AMD EPYC).", "BEEF-vdW single points on a crystal at several volumes in VASP, 2 runs (2 to 8 atoms): 395 to 862 s each on 16 vCPUs (AMD EPYC).", "r²SCAN+rVV10 single points on a crystal at several volumes in VASP, 2 runs (2 to 8 atoms): 367 to 845 s each on 16 vCPUs (AMD EPYC).", "a search with the learned potential PET-MAD, 5 runs (64 atoms): 39 to 73 s each on 16 vCPUs (AMD EPYC, Intel Xeon).", "rev-vdW-DF2 relaxation of a slab in VASP, with the learned potential PET-MAD choosing the steps, 7 runs (64 atoms): 584 to 1,174 s each on 16 vCPUs (AMD EPYC, Intel Xeon).", "rev-vdW-DF2 single point on a slab in VASP, with Bader's charges by critic2, 5 runs (64 atoms): 338 to 841 s each on 16 vCPUs (AMD EPYC, Intel Xeon).", "RPBE, BEEF-vdW and r²SCAN+rVV10 single points on a slab in VASP, 5 runs (64 atoms): 1,931 to 4,434 s each on 16 vCPUs (AMD EPYC, Intel Xeon).", "rev-vdW-DF2 test for spin in VASP, 5 runs (64 atoms): 1,245 to 8,781 s each on 16 vCPUs (AMD EPYC).", "rev-vdW-DF2 relaxation of a molecule, and its single points in four functionals, in VASP, 2 runs (2 to 4 atoms): 132 to 344 s each on 16 vCPUs (AMD EPYC)."]}